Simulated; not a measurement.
{"material": "Si₀.₇₁₈₇₅Ge₀.₂₈₁₂₅/Si₀.₈₇₅Sn₀.₁₂₅ on Si₀.₇₅Ge₀.₂₅(001)", "family": "junctions of silicon, germanium and tin", "design": {"substrate": "Si0.75Ge0.25", "face": "001", "first": "Si0.71875Ge0.28125", "second": "Si0.875Sn0.125"}, "junction": "Si₀.₇₁₈₇₅Ge₀.₂₈₁₂₅/Si₀.₈₇₅Sn₀.₁₂₅ on Si₀.₇₅Ge₀.₂₅(001)", "substrate": "Si0.75Ge0.25", "face": "001", "method": "VASP. Each layer is strained to the substrate's lattice and relaxed in r²SCAN+rVV10. Its band edges are HSE06's, plus the shift that spin–orbit coupling gives the valence edge in r²SCAN. A superlattice of the two, relaxed in r²SCAN, lines them up. An alloy's conduction edge is the centre of its lowest unfolded valley. Its valence edge comes from the centre of its cell's three top levels, split again by the standard three-band formula, with its parents' calculated splitting under this strain and the cell's own strength of spin–orbit coupling.", "check_against_measurements": {"summary": "Against 19 measured junctions on (001), the barrier for holes missed by 0.10 eV on average, which passed narrowly. Most were measured by only one laboratory each, 17 have pure silicon as one side, and only three differ in tin, by up to 10%. The four barriers for electrons all join silicon to alloys with at most 35% germanium, so those in germanium-rich or tin alloys are unchecked, as are junctions of germanium with its tin alloys, the (110) face and the gaps.", "properties": {"barrier for holes": {"bar": "met", "least_change_taken_as_resolved": "0.2 eV"}, "barrier for electrons": {"bar": "missed, with only four measured junctions against the six needed, though those were 0.05 eV off on average", "least_change_taken_as_resolved": "0.2 eV"}}}, "limits": "The atoms are at rest and the interfaces abrupt. Each layer is taken as coherent and uniform, whether or not it could be grown so. This method's gaps are mostly too small, by up to about 0.3 eV in cubic III–V compounds, 0.5 in cubic II–VI ones and 0.9 in ZnO, so it can close a narrow gap that is really open. Against the centre of the top levels in cells of 256 atoms, in r²SCAN without spin–orbit coupling, an alloy's valence edge was mostly within 0.04 eV, but up to 0.12 too low in alloys of very unlike anions, whose highest, partly localised level lay up to 0.18 above it. The small cell also mixes the valleys, so the conduction edge can lie 0.3 eV above the cell's lowest level, and is then uncertain by about 0.1.", "definition": "A barrier is the step in energy that a carrier meets in passing from the first layer into the second, as the mean of the superlattice's two interfaces. For electrons it is the second layer's conduction edge less the first's, and for holes the first layer's valence edge less the second's.", "barriers_eV": {"HSE06": {"electrons": -0.107, "holes": -0.164}, "HSE06 with spin–orbit coupling": {"electrons": -0.107, "holes": -0.189}}, "alignment_as_calculated": "of type I, with both carriers in the second layer, though its smaller barrier is near enough to zero for the method's error to change the type", "first_layer": {"material": "Si0.71875Ge0.28125", "cell": "one special quasirandom structure of 32 atoms", "unstrained_a_by_Vegards_law_A": 5.493, "mean_strain_in_plane_percent": -0.13, "strain_along_growth_axis_percent": -0.11, "mean_tensile_stress_in_plane_GPa": -0.0, "mean_bond_lengths_A": {"Ge–Ge": 2.422, "Si–Ge": 2.393, "Si–Si": 2.355}, "band_gap_eV": {"HSE06": 1.058, "HSE06 with spin–orbit coupling": 1.016}, "HSE06_valleys_above_conduction_edge_eV": {"Δ": [0.02, 0.02, 0.0], "X": [0.13, 0.12, 0.08], "L": [0.75, 0.75, 0.74, 0.75], "Γ": [2.05]}, "splitting_of_top_two_valence_bands_from_its_parents_under_this_strain_eV": 0.012, "small_cells_own_highest_level_above_the_valence_edge_eV": 0.0, "structure_before_relaxing": {"cell_A": [[7.758, 0.0, 0.0], [0.0, 7.758, 0.0], [0.0, 0.0, 10.999]], "symbols": ["Si", "Si", "Si", "Si", "Ge", "Si", "Si", "Ge", "Si", "Si", "Si", "Si", "Si", "Ge", "Si", "Si", "Ge", "Si", "Si", "Si", "Ge", "Ge", "Ge", "Si", "Si", "Si", "Ge", "Si", "Si", "Si", "Ge", "Si"], "positions_A": [[0.0, 0.0, 0.687], [1.94, 0.0, 2.062], [1.94, 1.94, 3.437], [0.0, 1.94, 4.812], [0.0, 0.0, 6.187], [1.94, 0.0, 7.562], [1.94, 1.94, 8.937], [0.0, 1.94, 10.312], [0.0, 3.879, 0.687], [1.94, 3.879, 2.062], [1.94, 5.819, 3.437], [0.0, 5.819, 4.812], [0.0, 3.879, 6.187], [1.94, 3.879, 7.562], [1.94, 5.819, 8.937], [0.0, 5.819, 10.312], [3.879, 0.0, 0.687], [5.819, 0.0, 2.062], [5.819, 1.94, 3.437], [3.879, 1.94, 4.812], [3.879, 0.0, 6.187], [5.819, 0.0, 7.562], [5.819, 1.94, 8.937], [3.879, 1.94, 10.312], [3.879, 3.879, 0.687], [5.819, 3.879, 2.062], [5.819, 5.819, 3.437], [3.879, 5.819, 4.812], [3.879, 3.879, 6.187], [5.819, 3.879, 7.562], [5.819, 5.819, 8.937], [3.879, 5.819, 10.312]]}, "structure_after_relaxing": {"cell_A": [[7.758, 0.0, 0.0], [0.0, 7.758, 0.0], [0.0, 0.0, 10.974]], "symbols": ["Si", "Si", "Si", "Si", "Ge", "Si", "Si", "Ge", "Si", "Si", "Si", "Si", "Si", "Ge", "Si", "Si", "Ge", "Si", "Si", "Si", "Ge", "Ge", "Ge", "Si", "Si", "Si", "Ge", "Si", "Si", "Si", "Ge", "Si"], "positions_A": [[0.007, -0.021, 0.718], [1.919, -0.003, 2.094], [1.936, 1.954, 3.419], [0.004, 1.968, 4.771], [0.039, 0.004, 6.148], [1.944, -0.0, 7.587], [1.96, 1.928, 8.921], [0.03, 1.943, 10.32], [0.014, 3.899, 0.716], [1.941, 3.882, 2.063], [1.939, 5.804, 3.425], [0.027, 5.791, 4.791], [-0.012, 3.876, 6.147], [1.94, 3.879, 7.539], [1.937, 5.831, 8.943], [0.025, 5.815, 10.325], [3.872, 0.003, 0.697], [5.839, 0.02, 2.063], [5.823, 1.947, 3.417], [3.875, 1.964, 4.764], [3.841, -0.0, 6.141], [5.815, -0.005, 7.539], [5.797, 1.977, 8.92], [3.85, 1.967, 10.298], [3.864, 3.877, 0.695], [5.816, 3.859, 2.032], [5.819, 5.812, 3.424], [3.852, 5.794, 4.785], [3.892, 3.879, 6.141], [5.819, 3.884, 7.492], [5.822, 5.781, 8.943], [3.855, 5.792, 10.304]]}}, "second_layer": {"material": "Si0.875Sn0.125", "cell": "one special quasirandom structure of 32 atoms", "unstrained_a_by_Vegards_law_A": 5.569, "mean_strain_in_plane_percent": -1.49, "strain_along_growth_axis_percent": 1.04, "mean_tensile_stress_in_plane_GPa": -2.4, "mean_bond_lengths_A": {"Si–Si": 2.358, "Si–Sn": 2.522, "Sn–Sn": 2.681}, "band_gap_eV": {"HSE06": 0.787, "HSE06 with spin–orbit coupling": 0.721}, "HSE06_valleys_above_conduction_edge_eV": {"Δ": [0.0, 0.0, 0.15], "X": [0.04, 0.08, 0.18], "L": [0.91, 0.89, 0.9, 0.89], "Γ": [1.84]}, "splitting_of_top_two_valence_bands_from_its_parents_under_this_strain_eV": 0.086, "small_cells_own_highest_level_above_the_valence_edge_eV": 0.069, "structure_before_relaxing": {"cell_A": [[7.758, 0.0, 0.0], [0.0, 7.758, 0.0], [0.0, 0.0, 11.296]], "symbols": ["Si", "Si", "Si", "Si", "Si", "Si", "Si", "Si", "Si", "Si", "Si", "Si", "Si", "Si", "Si", "Si", "Si", "Si", "Si", "Sn", "Si", "Sn", "Si", "Sn", "Si", "Si", "Si", "Si", "Si", "Si", "Sn", "Si"], "positions_A": [[0.0, 0.0, 0.706], [1.94, 0.0, 2.118], [1.94, 1.94, 3.53], [0.0, 1.94, 4.942], [0.0, 0.0, 6.354], [1.94, 0.0, 7.766], [1.94, 1.94, 9.178], [0.0, 1.94, 10.59], [0.0, 3.879, 0.706], [1.94, 3.879, 2.118], [1.94, 5.819, 3.53], [0.0, 5.819, 4.942], [0.0, 3.879, 6.354], [1.94, 3.879, 7.766], [1.94, 5.819, 9.178], [0.0, 5.819, 10.59], [3.879, 0.0, 0.706], [5.819, 0.0, 2.118], [5.819, 1.94, 3.53], [3.879, 1.94, 4.942], [3.879, 0.0, 6.354], [5.819, 0.0, 7.766], [5.819, 1.94, 9.178], [3.879, 1.94, 10.59], [3.879, 3.879, 0.706], [5.819, 3.879, 2.118], [5.819, 5.819, 3.53], [3.879, 5.819, 4.942], [3.879, 3.879, 6.354], [5.819, 3.879, 7.766], [5.819, 5.819, 9.178], [3.879, 5.819, 10.59]]}, "structure_after_relaxing": {"cell_A": [[7.758, 0.0, 0.0], [0.0, 7.758, 0.0], [0.0, 0.0, 11.253]], "symbols": ["Si", "Si", "Si", "Si", "Si", "Si", "Si", "Si", "Si", "Si", "Si", "Si", "Si", "Si", "Si", "Si", "Si", "Si", "Si", "Sn", "Si", "Sn", "Si", "Sn", "Si", "Si", "Si", "Si", "Si", "Si", "Sn", "Si"], "positions_A": [[0.022, 0.006, 0.704], [1.902, -0.017, 2.14], [1.825, 1.954, 3.397], [0.038, 1.957, 4.865], [0.133, -0.009, 6.168], [1.886, -0.043, 7.732], [1.83, 1.936, 9.035], [0.032, 1.965, 10.56], [0.041, 3.886, 0.724], [1.903, 3.892, 2.136], [1.92, 5.793, 3.515], [0.022, 5.797, 4.887], [0.028, 3.887, 6.273], [1.905, 3.914, 7.741], [1.909, 5.815, 9.179], [0.132, 5.813, 10.679], [3.859, -0.082, 0.836], [5.859, -0.039, 2.112], [5.935, 1.937, 3.42], [3.848, 1.952, 4.875], [3.73, -0.116, 6.305], [5.852, 0.064, 7.631], [5.946, 2.065, 9.127], [3.866, 1.958, 10.562], [3.845, 3.967, 0.857], [5.86, 3.914, 2.113], [5.84, 5.816, 3.544], [3.857, 5.785, 4.901], [3.865, 3.969, 6.409], [5.865, 3.833, 7.639], [5.818, 5.72, 9.295], [3.728, 5.809, 10.697]]}}, "superlattice_before_relaxing": {"cell_A": [[7.758, 0.0, 0.0], [0.0, 7.758, 0.0], [0.0, 0.0, 33.341]], "symbols": ["Si", "Si", "Si", "Si", "Ge", "Si", "Si", "Ge", "Si", "Si", "Si", "Si", "Si", "Ge", "Si", "Si", "Ge", "Si", "Si", "Si", "Ge", "Ge", "Ge", "Si", "Si", "Si", "Ge", "Si", "Si", "Si", "Ge", "Si", "Si", "Si", "Si", "Si", "Si", "Si", "Si", "Si", "Ge", "Si", "Si", "Si", "Si", "Si", "Ge", "Si", "Si", "Si", "Si", "Si", "Si", "Si", "Si", "Si", "Si", "Si", "Si", "Si", "Si", "Si", "Si", "Si", "Si", "Si", "Si", "Sn", "Si", "Sn", "Si", "Sn", "Si", "Si", "Si", "Si", "Si", "Si", "Sn", "Si", "Si", "Si", "Si", "Si", "Si", "Si", "Si", "Si", "Si", "Si", "Si", "Sn", "Si", "Si", "Si", "Si"], "positions_A": [[0.007, 7.738, 0.718], [1.919, 7.755, 2.094], [1.936, 1.954, 3.419], [0.004, 1.968, 4.771], [0.039, 0.004, 6.148], [1.944, 7.758, 7.587], [1.96, 1.928, 8.921], [0.03, 1.943, 10.32], [0.014, 3.899, 0.716], [1.941, 3.882, 2.063], [1.939, 5.804, 3.425], [0.027, 5.791, 4.791], [7.746, 3.876, 6.147], [1.94, 3.879, 7.539], [1.937, 5.831, 8.943], [0.025, 5.815, 10.325], [3.872, 0.003, 0.697], [5.839, 0.02, 2.063], [5.823, 1.947, 3.417], [3.875, 1.964, 4.764], [3.841, 7.758, 6.141], [5.815, 7.754, 7.539], [5.797, 1.977, 8.92], [3.85, 1.967, 10.298], [3.864, 3.877, 0.695], [5.816, 3.859, 2.032], [5.819, 5.812, 3.424], [3.852, 5.794, 4.785], [3.892, 3.879, 6.141], [5.819, 3.884, 7.492], [5.822, 5.781, 8.943], [3.855, 5.792, 10.304], [0.007, 7.738, 11.692], [1.919, 7.755, 13.068], [1.936, 1.954, 14.393], [0.004, 1.968, 15.745], [0.014, 3.899, 11.69], [1.941, 3.882, 13.037], [1.939, 5.804, 14.399], [0.027, 5.791, 15.765], [3.872, 0.003, 11.671], [5.839, 0.02, 13.037], [5.823, 1.947, 14.391], [3.875, 1.964, 15.738], [3.864, 3.877, 11.669], [5.816, 3.859, 13.005], [5.819, 5.812, 14.398], [3.852, 5.794, 15.759], [0.022, 0.006, 17.165], [1.902, 7.741, 18.601], [1.825, 1.954, 19.858], [0.038, 1.957, 21.326], [0.133, 7.75, 22.628], [1.886, 7.715, 24.193], [1.83, 1.936, 25.496], [0.032, 1.965, 27.021], [0.041, 3.886, 17.185], [1.903, 3.892, 18.597], [1.92, 5.793, 19.976], [0.022, 5.797, 21.348], [0.028, 3.887, 22.734], [1.905, 3.914, 24.202], [1.909, 5.815, 25.64], [0.132, 5.813, 27.14], [3.859, 7.677, 17.297], [5.859, 7.72, 18.573], [5.935, 1.937, 19.88], [3.848, 1.952, 21.335], [3.73, 7.642, 22.766], [5.852, 0.064, 24.092], [5.946, 2.065, 25.588], [3.866, 1.958, 27.022], [3.845, 3.967, 17.318], [5.86, 3.914, 18.574], [5.84, 5.816, 20.005], [3.857, 5.785, 21.362], [3.865, 3.969, 22.87], [5.865, 3.833, 24.1], [5.818, 5.72, 25.756], [3.728, 5.809, 27.157], [0.022, 0.006, 28.418], [1.902, 7.741, 29.854], [1.825, 1.954, 31.111], [0.038, 1.957, 32.579], [0.041, 3.886, 28.439], [1.903, 3.892, 29.85], [1.92, 5.793, 31.23], [0.022, 5.797, 32.601], [3.859, 7.677, 28.55], [5.859, 7.72, 29.826], [5.935, 1.937, 31.134], [3.848, 1.952, 32.589], [3.845, 3.967, 28.571], [5.86, 3.914, 29.827], [5.84, 5.816, 31.259], [3.857, 5.785, 32.616]]}, "superlattice_after_relaxing": {"cell_A": [[7.758, 0.0, 0.0], [0.0, 7.758, 0.0], [0.0, 0.0, 33.341]], "symbols": ["Si", "Si", "Si", "Si", "Ge", "Si", "Si", "Ge", "Si", "Si", "Si", "Si", "Si", "Ge", "Si", "Si", "Ge", "Si", "Si", "Si", "Ge", "Ge", "Ge", "Si", "Si", "Si", "Ge", "Si", "Si", "Si", "Ge", "Si", "Si", "Si", "Si", "Si", "Si", "Si", "Si", "Si", "Ge", "Si", "Si", "Si", "Si", "Si", "Ge", "Si", "Si", "Si", "Si", "Si", "Si", "Si", "Si", "Si", "Si", "Si", "Si", "Si", "Si", "Si", "Si", "Si", "Si", "Si", "Si", "Sn", "Si", "Sn", "Si", "Sn", "Si", "Si", "Si", "Si", "Si", "Si", "Sn", "Si", "Si", "Si", "Si", "Si", "Si", "Si", "Si", "Si", "Si", "Si", "Si", "Sn", "Si", "Si", "Si", "Si"], "positions_A": [[-0.011, 7.771, 0.658], [1.891, 7.746, 2.075], [1.937, 1.963, 3.388], [0.008, 1.973, 4.761], [0.044, 0.019, 6.171], [1.949, 7.762, 7.613], [1.966, 1.929, 8.953], [0.034, 1.945, 10.359], [-0.012, 3.875, 0.634], [1.915, 3.901, 2.022], [1.902, 5.803, 3.424], [0.036, 5.791, 4.841], [7.749, 3.865, 6.17], [1.944, 3.876, 7.561], [1.938, 5.829, 8.972], [0.029, 5.809, 10.365], [3.882, -0.112, 0.751], [5.859, 0.007, 2.072], [5.818, 1.953, 3.407], [3.869, 1.969, 4.758], [3.836, 7.757, 6.143], [5.812, 7.757, 7.559], [5.793, 1.981, 8.952], [3.849, 1.97, 10.337], [3.884, 4.0, 0.727], [5.836, 3.884, 2.035], [5.858, 5.816, 3.453], [3.845, 5.794, 4.767], [3.888, 3.884, 6.142], [5.815, 3.881, 7.508], [5.823, 5.777, 8.972], [3.853, 5.786, 10.343], [0.011, 7.735, 11.734], [1.925, 7.754, 13.117], [1.937, 1.934, 14.476], [-0.007, 1.934, 15.832], [0.021, 3.898, 11.749], [1.948, 3.876, 13.117], [1.955, 5.816, 14.469], [0.011, 5.814, 15.793], [3.871, 0.005, 11.706], [5.837, 0.021, 13.073], [5.826, 1.935, 14.447], [3.891, 1.928, 15.82], [3.859, 3.871, 11.722], [5.813, 3.852, 13.058], [5.806, 5.816, 14.434], [3.871, 5.82, 15.851], [-0.003, -0.037, 17.166], [1.925, 7.726, 18.533], [1.824, 1.962, 19.773], [0.06, 1.958, 21.287], [0.144, 7.738, 22.581], [1.886, 7.711, 24.164], [1.828, 1.936, 25.468], [0.037, 1.97, 27.0], [-0.014, 3.905, 17.151], [1.926, 3.898, 18.478], [1.954, 5.778, 19.907], [0.031, 5.789, 21.275], [0.036, 3.891, 22.693], [1.904, 3.915, 24.175], [1.911, 5.814, 25.617], [0.14, 5.811, 27.123], [3.889, 7.759, 17.207], [5.842, 7.732, 18.561], [5.941, 1.933, 19.877], [3.83, 1.955, 21.293], [3.726, 7.646, 22.733], [5.857, 0.063, 24.057], [5.948, 2.067, 25.566], [3.86, 1.965, 27.008], [3.898, 3.868, 17.183], [5.839, 3.89, 18.557], [5.812, 5.81, 19.966], [3.854, 5.778, 21.342], [3.863, 3.962, 22.844], [5.87, 3.833, 24.069], [5.816, 5.719, 25.74], [3.719, 5.804, 27.149], [0.026, 0.01, 28.396], [1.893, 7.752, 29.853], [1.815, 1.931, 31.17], [-0.022, 1.936, 32.599], [0.056, 3.887, 28.432], [1.888, 3.891, 29.903], [1.901, 5.831, 31.263], [-0.012, 5.83, 32.645], [3.849, 7.678, 28.536], [5.859, 7.72, 29.794], [5.937, 1.941, 31.086], [3.896, 1.958, 32.586], [3.823, 3.968, 28.582], [5.865, 3.922, 29.798], [5.853, 5.822, 31.231], [3.885, 5.807, 32.583]]}, "run_times": ["r²SCAN+rVV10 relaxation of a strained layer in VASP, 2 runs (32 atoms): 1,243 to 1,434 s each on 16 vCPUs (AMD EPYC).", "r²SCAN and HSE06 levels of a strained layer in VASP, 2 runs (32 atoms): 588 to 1,181 s each on 16 vCPUs (AMD EPYC).", "r²SCAN levels of a strained layer, without and with spin–orbit coupling, in VASP, 2 runs (32 atoms): 381 to 587 s each on 16 vCPUs (AMD EPYC).", "r²SCAN relaxation of the superlattice in VASP (96 atoms): 846 s on 60 vCPUs (AMD EPYC)."]}